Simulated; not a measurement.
{"formula": "AgScPaS4", "space_group": "Imma", "property": "magnetic ordering temperature, exchange couplings and magnons", "method": {"name": "r²SCAN fit to collinear orders' energies, with a classical Monte Carlo", "program": "The DFT code and UppASD 6.0.2", "known_error": "Our tests had too few crystals with such spins to give its error."}, "notes": ["These values belong to the calculated collinear order, which may well not be the real one, and another order would have others.", "The couplings are from the energies of collinear orders, with the relaxed crystal held. 14 runs were made, in cells of up to 28 atoms. The k-meshes have 30 to 64 points.", "The Curie–Weiss temperature is much rougher than an ordering temperature, and can have the wrong sign where couplings compete.", "With the same couplings, quantum spins S would have mean-field and Curie–Weiss temperatures (S + 1)/S times as large as these classical ones.", "The remaining notes are on the crystal's structure and ground state.", "Few compounds of Pa have been made, so a missing competing phase is likelier than usual.", "A partly filled 5f shell has several states in r²SCAN, and a calculation can end in one that is up to 0.1 eV per atom above the lowest, with another gap and another ranking of the magnetic orders.", "r²SCAN puts the filled 5f levels of protactinium too high and the empty ones too low, so the real gap may be much wider than r²SCAN's.", "The ground state's band edges weren't searched for again with spin–orbit coupling, so its gap with that may be too wide. The ground state's two gaps alone don't show whether spin–orbit coupling has inverted the bands.", "With spin–orbit coupling a gap in r²SCAN is usually too narrow, unless the bands are inverted, so it needn't be nearer the real one than the gap without.", "r²SCAN can choose the wrong magnetic order, or give one to a crystal that really has none."], "caution": "Some of these results are doubtful; see the notes after them.", "structure": {"cell": {"a": 7.572, "b": 8.148, "c": 10.929}, "sites": [["Ag", "4e", 0, 0.25, 0.6477], ["Sc", "4c", 0.25, 0.25, 0.25], ["Pa", "4a", 0, 0, 0], ["S", "8h", 0, 0.0309, 0.2481], ["S", "8i", 0.2419, 0.25, 0.0115]], "relaxed_in": "r²SCAN", "starting_structure": "a calculated one from the Alexandria database"}, "values": {"neel_temperature_K": null}, "ground_state": {"method": "r²SCAN", "program": "dft", "energy_above_hull_meV_per_atom": 37, "magnetic_order": "antiferromagnetic", "kind_of_order_is_decided_in_this_method": false}, "notes_on_the_results": {"notes": ["Those differ slightly, which adds to the error of any difference between the runs, and can by itself fail a check.", "Because of the f moments of Pa, none of the figures below is given as a value.", "They are fitted to E = −Σ J e·e over pairs of unit vectors, so a positive J favours parallel spins. There are 6 couplings, out to 8.1 Å, which take in those of longer bonds. Of the couplings, 4 are too small to tell from none, and taken as none. The fit misses the energies by 0.12 meV per spin, where those energies span 2.4 meV per spin. So large a misfit could hide weak couplings that matter, so the results are rough. The spins are Pa 1.0 μB, by the orders' net moments. Spin–orbit coupling is left out, and the functional describes the f moments of Pa badly, so what follows may be far from the truth.", "The chief couplings in meV, each with the first atom's number of such neighbours and how their spins lie: Pa–Pa −0.19 (2 at 4.07 Å, opposed), +0.52 (4 at 6.65 Å, parallel).", "All of one atom's couplings add up to: Pa +2.45 meV. In such a sum each counts as positive where it favours this order. In the model, parallel spins lie 0.38 meV per spin above this order, with the structure held.", "In the model this order is stable against every small turn, so no spiral, canting or other order lies lower.", "In a classical Monte Carlo (UppASD) it orders at 6.5 K, against 9.5 K in mean field. The Curie–Weiss temperature is +6.5 K for these classical spins.", "Magnons, by UppASD's linear spin-wave theory without anisotropy: their band is 9.0 meV wide, and long waves travel at 1.5 km/s in the fastest direction and 0.47 in the slowest.", "The remaining notes are on the crystal's structure and ground state.", "The ground state's moments on protactinium are the spins alone, without the orbital moments that spin–orbit coupling brings. The real moments on protactinium, and their order, may be quite different, or they may vanish.", "The magnetic order is undecided, since the lowest states are too close to rank with confidence."]}, "run_times": {"this_property": ["r²SCAN single point, 12 runs (spin-polarised): from 12 s (14 atoms, 4×4×4 k-mesh) to 79 s (28 atoms, 32 k-points) on 16 vCPUs (Intel Xeon), summing to 7.7 min.", "r²SCAN single point (14 atoms, 4×4×4 k-mesh, spin-polarised): 46 s on 4 vCPUs (Intel Xeon).", "r²SCAN single point (28 atoms, 32 k-points, spin-polarised): 80 s on 16 vCPUs (AMD EPYC).", "UppASD, classical Heisenberg Monte Carlo temperature scan with the model's ground state and spin waves (4 spins and 12 couplings per cell, supercells of some thousands of spins): 26 s on 16 vCPUs (AMD EPYC).", "Together these used 2.6 vCPU-hours."]}}